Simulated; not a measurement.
{"formula": "Zn2MnCl6", "space_group": "C2/c", "property": "magnetic ground state among collinear orders", "method": {"name": "r²SCAN+U+rVV10 (U = 1.7 eV on Mn)", "program": "dft", "known_error": "On oxides and halides with a U in our tests, it told rightly whether a magnet has a net moment or is an antiferromagnet in 158 of 184, missed measured ordered moments by 0.3 μB on average, and gave an order to 10 of 11 that really have none. Its competing phases and elements may have used any of our builds. Put on one zero, their energies agreed within 0.13 meV per atom in nine of ten, but about one magnetic run in fifty ended in another state."}, "notes": ["The moments are spins alone, and a site's is that within a sphere whose radius is about 0.4 of its atom's shortest bond.", "A label such as Cl1 counts that element's sites, in the structure's order.", "In our tests on five chlorides and bromides, the gap in r²SCAN with a U was up to 1.5 eV too narrow."], "caution": "Some of these results are doubtful; see the notes after them.", "values": {"magnetic_order": "antiferromagnetic", "kind_of_order_is_decided_in_this_method": true, "net_moment_μB_per_formula_unit": 0.0, "site_moments_μB": {"Mn": [4.44, -4.44], "Cl1": [0.04, -0.04]}, "list_of_orders": [{"order": "the ground state's order (spins opposed in none of the Mn–Mn pairs at 3.95 Å and all at 7.04 Å)", "energy_meV_per_magnetic_atom": -0.9}, {"order": "spins opposed in none of the Mn–Mn pairs at 3.95 Å and half at 7.04 Å", "energy_meV_per_magnetic_atom": -0.5}, {"order": "parallel spins", "energy_meV_per_magnetic_atom": 0}, {"order": "spins opposed in half of the Mn–Mn pairs at 3.95 Å and all at 7.04 Å", "energy_meV_per_magnetic_atom": 0.0}, {"order": "spins opposed in all of the Mn–Mn pairs at 3.95 Å and all at 7.04 Å", "energy_meV_per_magnetic_atom": 0.7}]}, "structure": {"cell": {"a": 11.993, "b": 10.929, "c": 6.439, "beta": 100.22}, "sites": [["Zn", "8f", 0.188, 0.0832, 0.3145], ["Mn", "4e", 0, 0.3949, 0.25], ["Cl", "8f", 0.1158, 0.4221, 0.6224], ["Cl", "8f", 0.1285, 0.2503, 0.1241], ["Cl", "8f", 0.1257, 0.0863, 0.6255]], "relaxed_in": "r²SCAN+U+rVV10 (U = 1.7 eV on Mn)", "starting_structure": "a calculated one from the Alexandria database"}, "ground_state": {"method": "r²SCAN+U+rVV10", "program": "dft", "energy_above_hull_meV_per_atom": 19}, "notes_on_the_results": {"notes": ["By their coarse meshes of k-points, the list's energies can be several meV off.", "The crystal's relaxation moved far from the starting structure.", "Spins are parallel out to 6.44 Å, and opposed in all of the Mn–Mn pairs at 7.04 Å and in all at 7.95 Å. The spins form alternating (100) layers, 5.9 Å apart.", "This is the lowest state found from 14 collinear starts. The list's distances and energies, per Mn, are from rougher runs with fewer k-points, on the structure relaxed from parallel spins. With the full k-points, and relaxed only where that promised a gain, this state lies 0.9 meV per Mn below parallel spins. Relaxing this order promised next to no gain, so its structure is the one to which the parallel start relaxed. The list leaves out further states, from +0.4 up."]}}